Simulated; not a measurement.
{"formula": "Cs2K2B10O17", "space_group": "C2/c", "property": "Bader charges", "method": {"name": "r²SCAN, with Bader's analysis of the density", "program": "our DFT code", "known_error": "In our tests on over 100 crystals, our DFT code's and VASP's mean charges of an element differed by 0.01 e in the median, and by about 0.3 e at most, in perchlorates, where our DFT code's match a calculation with all the electrons."}, "notes": ["A Bader charge is not an oxidation state: in a salt it's usually smaller, and in an alloy it also counts how the atoms share the space.", "Our own script averages the atoms' charges, and gives any maximum of the density on a bond between two like atoms of a non-metal or metalloid to those atoms.", "The remaining notes are on the crystal's structure and ground state.", "The gap in r²SCAN is typically 20 to 30% too narrow, by our tests."], "values": {"mean_charges_e": {"Cs": 0.91, "K": 0.88, "B": 2.43, "O": -1.64}, "mean_basin_volumes_Å3": {"Cs": 37.5, "K": 19.6, "B": 1.5, "O": 16.3}}, "structure": {"cell": {"a": 22.741, "b": 6.627, "c": 11.321, "beta": 103}, "sites": [["Cs", "8f", 0.058, 0.1916, 0.0954], ["K", "8f", 0.2292, 0.0801, 0.1728], ["B", "8f", 0.0519, 0.3189, 0.7342], ["B", "8f", 0.1362, 0.3171, 0.6294], ["B", "8f", 0.1458, 0.1513, 0.8377], ["B", "8f", 0.1525, 0.2084, 0.4262], ["B", "8f", 0.1681, 0.4422, 0.9855], ["O", "4e", 0, 0.5853, 0.25], ["O", "8f", 0.0731, 0.366, 0.6347], ["O", "8f", 0.0794, 0.1837, 0.8193], ["O", "8f", 0.1343, 0.168, 0.5297], ["O", "8f", 0.1584, 0.0677, 0.343], ["O", "8f", 0.1643, 0.491, 0.1006], ["O", "8f", 0.1666, 0.4066, 0.3997], ["O", "8f", 0.1694, 0.2337, 0.7406], ["O", "8f", 0.1743, 0.2454, 0.9563]], "relaxed_in": "r²SCAN", "starting_structure": "a measured one from the Crystallography Open Database"}, "ground_state": {"method": "r²SCAN", "program": "our DFT code", "energy_above_hull_meV_per_atom": 1, "magnetic_order": "none"}, "notes_on_the_results": {"notes": ["The basins leave out 2% of the cell, where the density is under 0.001 electrons per bohr³."]}, "run_times": {"this_property": ["Our DFT code, r²SCAN single point with Bader charges (62 atoms, 60 k-points): 48 s on 16 vCPUs (AMD EPYC)."]}}